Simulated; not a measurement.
{"formula": "AgBiZrS4", "space_group": "Imma", "property": "surface energy and band edges", "of": {"face": "(0 1 1)", "termination": "half a plane of Bi, with Ag at 0.77 Å beneath it as cut"}, "method": {"name": "r²SCAN on a slab, with HSE06 for the band edges that are marked so", "program": "dft", "known_error": "In our tests on ten faces, ionisation energies were on average 0.4 eV off in HSE06 and 0.8 in r²SCAN, and up to 1.1 and 1.7 too low (MgO), and seven faces' affinities 0.3 and 0.4 eV off on average, and up to 0.9 and 1.2; the surface energy is untested."}, "notes": ["The cut leaves half of one plane on each side, and a face that ends in a whole plane can have very different values.", "The cut breaks 5.7 Bi–S (2.78 to 2.80 Å) and 3.8 Ag–S (2.57 Å) bonds per nm², for the two new faces together.", "The slab is bare and stoichiometric. A learned potential (PET-OMat) chose its cut and starting positions, from which r²SCAN relaxed it, with its middle held. A reconstruction may have been missed.", "The remaining notes are on the crystal's structure and ground state.", "r²SCAN puts Cu's and Ag's filled d levels too high, so such a compound's gap is typically 0.6 to 1.1 eV too narrow, and can close."], "caution": "Some of these results are doubtful; see the notes after them.", "structure": {"cell": {"a": 7.638, "b": 7.91, "c": 11.264}, "sites": [["Ag", "4e", 0, 0.25, 0.6313], ["Bi", "4a", 0, 0, 0], ["Zr", "4c", 0.25, 0.25, 0.25], ["S", "8h", 0, 0.0256, 0.2476], ["S", "8i", 0.2458, 0.25, 0.477]], "relaxed_in": "r²SCAN", "starting_structure": "a calculated one from the Alexandria database", "slab": {"atoms": 84, "thickness_A": 19.4, "surface_cell": {"a": 7.87, "b": 13.36, "gamma": 88.0}}}, "values": {"surface_energy_J_per_m2": 0.31, "ionisation_energy_eV": 5.08, "electron_affinity_eV": 4.16, "ionisation_energy_hse06_eV": 5.3, "electron_affinity_hse06_eV": 3.93, "gap_at_face_eV": 0.92, "tensile_surface_stress_averaged_over_directions_N_per_m": -0.2, "outer_atoms_move_out_from_slab_middle_A": {"Bi": -0.27}}, "ground_state": {"method": "r²SCAN", "program": "dft", "energy_above_hull_meV_per_atom": 0, "magnetic_order": "none"}, "notes_on_the_results": {"notes": ["Relaxing moves Ag atoms by up to 2.0 Å, so the values are of a face that has rearranged, and may no longer end as it was cut.", "The values leave out spin–orbit coupling, which takes the crystal's gap from 0.92 to 0.88 eV, and can move both band edges."]}, "run_times": {"this_property": ["The learned potential PET-OMat, first guess at the structure, which DFT may not use (14 atoms): 10 s on 4 vCPUs (AMD EPYC).", "The learned potential PET-OMat, screening and relaxations of candidate slabs, 3 runs (at most 128 atoms): from 66 s (1 face) to 11 min (12 faces) on 16 vCPUs, summing to 14 min.", "r²SCAN relaxation in a fixed cell, 6 runs (6 k-points, cell with vacuum): from 1.9 min (56 atoms, 6 steps) to 7.4 min (84 atoms, 11 steps) on 16 vCPUs (Intel Xeon), summing to 19 min.", "r²SCAN single point, 12 runs: from 18 s (28 atoms, 30 k-points) to 2.0 min (42 atoms, 49 k-points, cell with vacuum) on 16 vCPUs, summing to 9.8 min.", "r²SCAN single point, 5 runs: from 25 s (14 atoms, 45 k-points) to 1.9 min (42 atoms, 6 k-points, cell with vacuum) on 4 vCPUs (Intel Xeon), summing to 5.0 min.", "r²SCAN single point with band energies, 3 runs (6 k-points, cell with vacuum): from 2.4 min to 7.1 min (both of those: 84 atoms, bands at 17 k-points) on 16 vCPUs (Intel Xeon), summing to 12 min.", "r²SCAN single point with band energies, 2 runs (14 atoms, bands at 1 k-point): 16 s (3×3×3 k-mesh) and 20 s (48 k-points) on 4 vCPUs (Intel Xeon).", "HSE06 single point with band energies (14 atoms, 48 k-points, bands at 1 k-point): 35 s on 16 vCPUs (AMD EPYC).", "HSE06 single point, 3 runs (cell with vacuum): from 91 s to 1.8 min (both of those: 56 atoms, 2 k-points) on 16 vCPUs (Intel Xeon), summing to 5.1 min.", "Together these used 17 vCPU-hours.", "These runs were for 4 cuts of its faces together."]}}